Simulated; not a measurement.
{"formula": "RbAuCl2", "space_group": "R-3m", "property": "band gap", "method": {"name": "HSE06, without phonons or spin–orbit coupling, but for the values that name the coupling", "program": "dft"}, "notes": ["The change that spin–orbit coupling makes to the gap is from HSE06 made self-consistent with it.", "Coordinates of k are in the reciprocal axes of the conventional cell."], "values": {"band_gap_eV": 4.99, "gap_type": "indirect", "valence_top_at": "zone-boundary point k = (0, 0, 1.5)", "conduction_bottom_at": "Γ", "least_direct_gap_eV": 5.36, "least_direct_gap_at": "Γ", "band_gap_with_spin_orbit_eV": 4.73, "least_direct_gap_with_spin_orbit_eV": 5.06}, "structure": {"cell": {"a": 5.136, "c": 21.629}, "sites": [["Rb", "3a", 0, 0, 0], ["Au", "3b", 0, 0, 0.5], ["Cl", "6c", 0, 0, 0.3952]], "relaxed_in": "r²SCAN+rVV10", "starting_structure": "a calculated one from the Alexandria database"}, "ground_state": {"method": "r²SCAN+rVV10", "program": "dft", "energy_above_hull_meV_per_atom": 136, "band_gap_eV": 3.92, "band_gap_with_spin_orbit_eV": 3.64, "magnetic_order": "none"}, "notes_on_the_results": {"on_the_method": {"known_error": "In our tests on ten ionic halides to which it gave 4 to 6 eV, HSE06 was 1.1 to 2.6 eV narrower than the measured band gap."}}, "run_times": {"this_property": ["HSE06 single point (4 atoms, 32 k-points): 11 s on 16 vCPUs (Intel Xeon).", "HSE06 single point with band energies (4 atoms, 25 k-points, bands at 1 k-point): 8 s on 16 vCPUs (Intel Xeon).", "HSE06+SOC single point with band energies (4 atoms, 25 k-points, bands at 1 k-point): 32 s on 16 vCPUs (Intel Xeon).", "Together these used 14 vCPU-minutes."]}}